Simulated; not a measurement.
{"material": "amorphous Hf₈₉Si₆Ta₅ oxide", "family": "amorphous high-κ oxides", "design": {"base": "Hf", "second": "Si", "second_percent": 6, "third": "Ta", "third_percent": 5, "fourth": null, "fourth_percent": 0, "nitrogen": 0}, "nominal_atomic_percent": {"Hf": 29.42, "O": 66.94, "Si": 1.98, "Ta": 1.65}, "method": "One cell of this glass, which learned potentials quenched from the melt and DFT then relaxed. One cell's values scatter about the glass's. Springs kept the hot anions from pairing. So fast a quench leaves more disorder than a real glass has, and the composition may really crystallise or unmix. VASP then calculated the cells in r²SCAN+rVV10 at one k-point, without spin. A cell counts as relaxed if no force is over 0.15 eV/Å. A learned potential proposes how the ions follow a strain or a field, and directions in which it slides are pinned. That can leave one cell's modulus a fifth too high. The moduli are Voigt's averages, an upper bound. Neighbours are counted within 1.32 times the cation's usual distance to its three nearest anions, and their means are over the cations. The mean bond length averages each kind of bond's median. The formation energy is from the elements' crystals and molecules, whose runs had their own cutoff and k-meshes, with no correction. The electrons' responses are plain r²SCAN's. The spectrum is of independent electrons on a finer mesh, with the empty bands raised by HSE06's shift. Tauc's line is fitted where α is 30,000 to 200,000 per cm, and no gap is given where it ends well below the cells' lowest transitions. The index is at 633 nm, from ε∞ in a finite field, with that spectrum's dispersion.", "check_against_measurements": {"summary": "Against measurements on dense films and bulk glasses of oxides and oxynitrides, this method's mean error, and its root-mean-square error in a change, were: density 1% low and 5% (45 cases); Young's modulus 18% low and 21% (29 cases); index 1% high and 3% (34 cases); dielectric constant κ 3% low and 37% (76 cases); Tauc gap 13% low and 23% (31 cases, and 1 with no value). Over amorphous materials of all sorts, they were 1% high and 2% for 50 bond lengths, and 1% high and 13% for 53 coordination numbers. No formation energy or thermal conductivity was compared.", "properties": {"density": {"bar": "met", "least_change_taken_as_resolved": "12%"}, "Young's modulus": {"bar": "missed, with an error in a change of 21% (23% among films), against a bar of 11% and 64% for predicting no change", "least_change_taken_as_resolved": "26%"}, "refractive index": {"bar": "missed, with an error in a change of 4.1% among films, against a bar of 3.5% and 19% for predicting no change", "least_change_taken_as_resolved": "7%"}, "dielectric constant κ": {"bar": "missed, with an error in a change of 37% (45% among films), against a bar of 15% and 90% for predicting no change", "least_change_taken_as_resolved": "57%"}, "Tauc gap": {"bar": "missed, with an error in a change of 23%, against a bar of 9% and 39% for predicting no change", "least_change_taken_as_resolved": "26%"}, "mean bond length": {"bar": "missed, with an error in a change of 2.7% among films, against a bar of 2% and 22% for predicting no change", "least_change_taken_as_resolved": "4%"}, "mean coordination number": {"bar": "missed, with an error in a change of 13% (15% among films), against a bar of 10% and 69% for predicting no change", "least_change_taken_as_resolved": "17%"}}}, "atoms_in_the_cell": {"Hf": 29, "O": 67, "Si": 2, "Ta": 2}, "density_g_per_cm3": 9.186, "youngs_modulus_gpa": 142.659, "mean_coordination": 6.242, "mean_bond_length_angstrom": 2.08, "formation_energy_ev_per_atom": -3.631, "static_dielectric_constant": 17.523, "refractive_index": 2.086, "tauc_gap_ev": 5.03, "bulk_modulus_gpa": 115.689, "shear_modulus_gpa": 55.103, "electronic_dielectric_constant": 4.226, "hse06_gap_between_levels_at_gamma_ev": 5.389, "failures": [], "structure_from_the_learned_potential": {"cubic_cell_side_angstrom": 10.675, "positions_angstrom": {"Hf": [[2.012, 2.144, 0.364], [8.42, 2.207, 0.211], [6.986, 6.138, 3.848], [7.587, 0.619, 2.86], [7.578, 8.703, 0.467], [3.411, 4.292, 6.549], [1.528, 2.693, 4.38], [9.482, 8.086, 3.123], [4.177, 7.923, 6.699], [8.434, 1.111, 6.393], [6.08, 2.73, 8.088], [3.191, 5.682, 9.565], [6.163, 5.885, 7.727], [0.262, 6.208, 8.134], [4.06, 6.418, 2.081], [6.466, 9.702, 8.242], [4.99, 0.828, 0.09], [1.129, 5.003, 1.635], [2.926, 0.439, 8.222], [8.582, 7.569, 6.517], [10.568, 2.59, 8.381], [8.353, 5.4, 10.123], [1.215, 6.538, 4.625], [10.471, 10.55, 1.253], [9.161, 4.201, 5.868], [0.824, 7.827, 0.135], [10.038, 9.803, 8.342], [1.542, 9.888, 5.316], [5.577, 3.695, 1.391]], "O": [[4.55, 1.48, 8.658], [1.732, 2.021, 8.902], [5.046, 8.794, 5.163], [6.567, 7.905, 7.256], [2.552, 5.788, 3.135], [5.637, 0.415, 4.103], [8.882, 2.247, 2.276], [0.883, 0.846, 4.525], [10.391, 4.386, 7.507], [6.322, 1.751, 1.664], [2.345, 6.543, 0.716], [2.95, 9.815, 3.739], [5.469, 7.354, 3.229], [4.222, 10.672, 1.843], [1.329, 9.017, 1.73], [4.034, 2.601, 0.586], [6.889, 4.493, 8.931], [1.801, 4.195, 10.54], [2.144, 5.188, 7.863], [7.417, 4.042, 0.761], [0.398, 9.681, 10.048], [6.693, 9.463, 2.317], [5.154, 2.901, 6.09], [10.592, 1.659, 0.21], [3.498, 2.243, 3.78], [9.301, 3.536, 9.655], [8.597, 6.258, 8.183], [4.568, 5.274, 0.464], [8.42, 0.196, 0.753], [7.449, 5.698, 5.939], [9.301, 1.019, 8.459], [9.602, 8.475, 1.024], [1.122, 10.349, 7.309], [10.136, 6.13, 5.734], [3.404, 0.083, 6.092], [10.385, 8.007, 7.469], [3.031, 0.265, 10.252], [1.714, 0.634, 1.798], [8.016, 1.427, 4.567], [8.624, 9.725, 6.692], [8.076, 7.839, 4.593], [6.721, 1.853, 9.815], [2.649, 2.446, 6.181], [9.397, 10.15, 2.99], [10.144, 2.297, 6.352], [1.594, 3.211, 2.298], [4.549, 4.256, 8.279], [8.039, 6.837, 2.333], [4.393, 9.468, 8.016], [10.334, 3.656, 4.107], [10.344, 6.241, 10.149], [7.769, 3.064, 6.875], [4.546, 6.845, 8.579], [7.117, 6.937, 10.451], [9.831, 4.52, 1.59], [3.744, 8.436, 1.943], [6.584, 0.751, 7.231], [1.849, 4.686, 5.257], [1.788, 7.302, 9.1], [2.393, 7.768, 5.825], [8.261, 9.142, 9.228], [0.26, 8.483, 4.599], [5.429, 4.898, 2.941], [4.712, 5.93, 6.149], [8.085, 4.379, 3.794], [0.211, 6.594, 2.824], [6.002, 9.779, 10.228]], "Si": [[9.25, 3.717, 2.866], [2.699, 9.949, 2.079]], "Ta": [[5.002, 9.277, 3.336], [4.372, 1.452, 5.165]]}}, "structure_relaxed_by_dft": {"cubic_cell_side_angstrom": 10.641, "positions_angstrom": {"Hf": [[2.005, 2.141, 0.36], [8.39, 2.176, 0.187], [6.943, 6.112, 3.845], [7.564, 0.618, 2.854], [7.545, 8.667, 0.452], [3.427, 4.297, 6.515], [1.522, 2.688, 4.365], [9.44, 8.056, 3.098], [4.175, 7.88, 6.683], [8.408, 1.122, 6.366], [6.051, 2.729, 8.07], [3.196, 5.651, 9.526], [6.21, 5.896, 7.762], [0.273, 6.191, 8.102], [4.04, 6.395, 2.068], [6.412, 9.694, 8.229], [4.973, 0.816, 0.089], [1.105, 4.992, 1.604], [2.9, 0.411, 8.205], [8.561, 7.564, 6.5], [10.546, 2.593, 8.366], [8.345, 5.362, 10.157], [1.21, 6.517, 4.606], [10.438, 10.52, 1.247], [9.129, 4.199, 5.856], [0.831, 7.809, 0.129], [9.997, 9.792, 8.32], [1.542, 9.849, 5.295], [5.542, 3.669, 1.411]], "O": [[4.531, 1.453, 8.635], [1.747, 2.014, 8.867], [5.046, 8.775, 5.164], [6.559, 7.909, 7.242], [2.527, 5.771, 3.118], [5.629, 0.416, 4.087], [8.863, 2.224, 2.254], [0.875, 0.837, 4.502], [10.362, 4.374, 7.493], [6.308, 1.731, 1.638], [2.349, 6.519, 0.708], [2.946, 9.778, 3.729], [5.433, 7.326, 3.227], [4.22, 0.012, 1.849], [1.32, 8.988, 1.735], [4.013, 2.591, 0.579], [6.863, 4.462, 8.955], [1.782, 4.177, 10.479], [2.149, 5.188, 7.817], [7.386, 4.004, 0.783], [0.399, 9.667, 10.013], [6.693, 9.416, 2.318], [5.149, 2.916, 6.069], [10.558, 1.658, 0.182], [3.496, 2.243, 3.759], [9.27, 3.541, 9.625], [8.563, 6.234, 8.164], [4.565, 5.241, 0.464], [8.392, 0.18, 0.748], [7.433, 5.685, 5.934], [9.255, 1.038, 8.441], [9.572, 8.449, 1.008], [1.105, 10.326, 7.28], [10.12, 6.114, 5.742], [3.395, 0.061, 6.085], [10.349, 7.993, 7.47], [3.009, 0.238, 10.239], [1.707, 0.64, 1.798], [7.985, 1.475, 4.546], [8.63, 9.714, 6.64], [8.053, 7.789, 4.571], [6.702, 1.803, 9.765], [2.661, 2.424, 6.148], [9.363, 10.116, 2.986], [10.125, 2.295, 6.329], [1.567, 3.206, 2.279], [4.513, 4.223, 8.275], [7.976, 6.812, 2.284], [4.365, 9.421, 8.015], [10.297, 3.655, 4.083], [10.325, 6.213, 10.137], [7.752, 3.064, 6.878], [4.549, 6.823, 8.566], [7.074, 6.914, 10.342], [9.767, 4.513, 1.562], [3.74, 8.416, 1.915], [6.545, 0.752, 7.178], [1.854, 4.66, 5.234], [1.793, 7.286, 9.061], [2.389, 7.74, 5.794], [8.223, 9.135, 9.186], [0.249, 8.449, 4.579], [5.387, 4.878, 2.954], [4.73, 5.92, 6.146], [8.044, 4.367, 3.779], [0.186, 6.557, 2.805], [5.963, 9.726, 10.218]], "Si": [[9.204, 3.7, 2.849], [2.699, 9.922, 2.062]], "Ta": [[4.997, 9.251, 3.331], [4.356, 1.45, 5.166]]}}, "run_times": ["melt and quench on the learned potential PET-MAD-S 1.6 (with VASP's single points, to correct its pressure), 6 runs (99 to 100 atoms): 4,457 to 6,649 s each on 4 vCPUs (Intel Xeon).", "r²SCAN+rVV10 relaxation in VASP, 6 runs (99 to 100 atoms): 332 to 2,255 s each on 16 vCPUs (AMD EPYC, Intel Xeon).", "r²SCAN response to a field in VASP, 4 runs (99 to 100 atoms): 917 to 1,686 s each on 16 vCPUs (AMD EPYC, Intel Xeon).", "r²SCAN+rVV10 force constants in VASP, 4 runs (99 to 100 atoms): 932 to 1,377 s each on 16 vCPUs (AMD EPYC, Intel Xeon).", "r²SCAN+rVV10 elastic constants in VASP, with no result, 2 runs: 780 to 864 s each on 16 vCPUs (AMD EPYC).", "HSE06 levels in VASP, 4 runs (99 to 100 atoms): 191 to 237 s each on 16 vCPUs (AMD EPYC, Intel Xeon).", "r²SCAN optical spectrum in VASP, 4 runs (99 to 100 atoms): 736 to 1,064 s each on 16 vCPUs (AMD EPYC, Intel Xeon).", "r²SCAN+rVV10 elastic constants in VASP, 4 runs (100 atoms): 914 to 1,385 s each on 16 vCPUs (AMD EPYC)."]}